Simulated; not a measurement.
{"formula": "Sr6Ni5O15", "space_group": "R32", "property": "effective masses", "method": {"name": "r²SCAN+U without spin–orbit coupling or phonons, as the bare bands' conductivity masses, averaged over each edge's carriers at 300 K", "program": "The DFT code and BoltzTraP2 26.3.1"}, "notes": ["A carrier's mass is the harmonic mean over directions.", "The distance to the next band is the least at one k-point, among the states within 0.1 eV of the edge.", "A density-of-states mass is that of one band with both spins which would hold as many carriers.", "The moments are held in their order, which a real crystal may have lost at 300 K. Another order, even of nearly the same energy, can halve or double a heavy mass.", "These masses can depend strongly on the U, and with the same U two codes differed by a quarter in one of our tests. Real carriers in such a crystal may hop as small polarons, which are left out.", "Coordinates of k are in the reciprocal axes of the conventional cell.", "The remaining notes are on the crystal's structure and ground state.", "In our tests on oxides of divalent Mn or Ni, the gap in r²SCAN with a U was mostly too narrow, by up to 1.8 eV.", "r²SCAN+U can choose the wrong magnetic order, or give one to a crystal that really has none."], "caution": "Some of these results are doubtful; see the notes after them.", "structure": {"cell": {"a": 9.436, "c": 12.535}, "sites": [["Sr", "9d", 0.3533, 0, 0], ["Sr", "9e", 0.6648, 0, 0.5], ["Ni", "3a", 0, 0, 0], ["Ni", "6c", 0, 0, 0.2091], ["Ni", "6c", 0, 0, 0.4046], ["O", "9e", 0.1507, 0, 0.5], ["O", "18f", 0.01, 0.8507, 0.6872], ["O", "18f", 0.0192, 0.1642, 0.1232]], "relaxed_in": "r²SCAN+U (U = 2.4 eV on Ni)", "starting_structure": "a guess, made by putting other elements into another crystal's structure, and relaxing or resizing it with learned potentials"}, "values": {"electron_mass_mₑ": 5.0, "electron_masses_by_direction_mₑ": {"in the ab plane": 8.6, "along c": 2.7}, "electron_density_of_states_mass_mₑ": 7.5, "effective_density_of_conduction_states_at_300_K_per_cm3": 5.2e+20, "conduction_bottom_at": "near k = (0.04, 0, 0.18)", "distance_to_the_next_conduction_band_of_its_spin_eV": 0.0, "distance_to_the_conduction_bottom_of_the_other_spin_eV": 0.01, "hole_mass_mₑ": 21, "hole_masses_by_direction_mₑ": {"in the ab plane": 48, "along c": 10}, "hole_density_of_states_mass_mₑ": 15, "effective_density_of_valence_states_at_300_K_per_cm3": 1.4e+21, "valence_top_at": "zone-boundary point k = (0.5, 0, 0.5)", "distance_to_the_next_valence_band_of_its_spin_eV": 0.0, "distance_to_the_valence_top_of_the_other_spin_eV": 0.1}, "ground_state": {"method": "r²SCAN+U", "program": "dft", "energy_above_hull_meV_per_atom": 9, "magnetic_order": "ferromagnetic", "kind_of_order_is_decided_in_this_method": false}, "notes_on_the_results": {"notes": ["The gap of these bands, 1.18 eV, is well under HSE06's, 2.32, but HSE06 can overstate the gaps of such compounds, so either may be the nearer.", "The remaining notes are on the crystal's structure and ground state.", "The magnetic order is undecided, since the lowest states are too close to rank with confidence.", "The gap depends on the order: in r²SCAN+U and on the same k-points, another state, with opposed spins and no net moment, has a gap that is 0.07 eV wider."], "on_the_method": {"known_error": "We have no test on magnets or on bands as narrow as its electrons' and holes', whose masses depend strongly on the functional and the U, and whose real carriers often hop as small polarons."}}, "run_times": {"this_property": ["r²SCAN+U single point with band energies, 6 runs (26 atoms, 128 k-points, spin-polarised): from 65 s (bands at 46 k-points) to 7.0 min (bands at 320 k-points) on 16 vCPUs, summing to 19 min.", "BoltzTraP2, band interpolation and Boltzmann transport (26 atoms, 17 bands, 211 irreducible k-points): 5 s on 4 vCPUs (Intel Xeon).", "Together these used 5.0 vCPU-hours."]}}